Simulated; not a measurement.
{"formula": "LiAuI3", "space_group": "P-1", "property": "Mössbauer parameters", "of": {"nucleus": "197Au"}, "method": {"name": "r²SCAN+rVV10", "program": "dft", "known_error": "Those of linear gold(I) were 11 to 38% too small, and those of square-planar gold(III) up to 1.9 mm/s off, most of all where the measured one is near zero."}, "notes": ["Spin–orbit coupling is left out, which can move the gradients at and beside Au and I. In our tests it moved some heavy elements' by next to nothing, and Bi's in Bi₂Se₃ by over half."], "caution": "The crystal's structure or ground state is in some doubt; see the notes after the results.", "structure": {"cell": {"a": 7.129, "b": 7.131, "c": 7.683, "alpha": 82.28, "beta": 71.56, "gamma": 64.32}, "sites": [["Li", "2i", 0.2336, 0.3159, 0.0582], ["Au", "2i", 0.2953, 0.8246, 0.0611], ["I", "2i", 0.1027, 0.6054, 0.3501], ["I", "2i", 0.1865, 0.6919, 0.824], ["I", "2i", 0.4535, 0.9426, 0.2698]], "relaxed_in": "r²SCAN+rVV10", "starting_structure": "a calculated one from the Alexandria database"}, "values": {"sites": {"Au": {"isomer_shift_mm_per_s": null, "quadrupole_splitting_mm_per_s": -3.43, "Vzz_1e21_V_per_m2": -32.3, "asymmetry": 0.07, "Vzz_axis": "towards a neighbouring I"}}}, "ground_state": {"method": "r²SCAN+rVV10", "program": "dft", "energy_above_hull_meV_per_atom": 63, "magnetic_order": "none"}, "notes_on_the_results": {"notes": ["The parameters are for atoms at rest. Velocities are for the γ ray of 77.3 keV. The splitting has the sign of eQVzz, for the ground level's tabulated quadrupole moment Q of +547 mb (Stone, IAEA, INDC(NDS)-0833, 2021).", "At Au the isomer shift comes out as +0.62 mm/s.", "By Löwdin's projections in the DFT code, Au's d orbitals hold 9.71 electrons, and dxy + dx²−y² − (dxz + dyz)/2 − dz² is +0.15, with z along the axis of Vzz. These counts move charge from anions to cations, so they compare only between sites with like neighbours, and to about 0.03 electron. A positive imbalance makes Vzz more positive, but uneven p orbitals, which aren't counted, often outweigh it.", "The isomer shift is against a source in Pt, from the density at the nucleus by a straight line that is fitted to the measured shifts of 12 sites. It misses those by nearly a fifth of their range, so the shift isn't given as a value.", "The remaining notes are on the crystal's structure and ground state.", "Another structure of this formula, one built by analogy with a form of KAuI₃, in space group P2_1/c, lies 10 meV per atom below the crystal.", "In our tests on compounds of Rh, Ir, Pd, Pt or Au with oxygen or a halogen, so narrow a gap in r²SCAN+rVV10 was typically 45 to 65% narrower than HSE06's, which may itself be too wide."]}, "run_times": {"this_property": ["r²SCAN+rVV10 single point with electric field gradients (10 atoms, 140 k-points): 62 s on 4 vCPUs (Intel Xeon).", "r²SCAN+rVV10 single point (10 atoms, 140 k-points): 22 s on 16 vCPUs (Intel Xeon).", "Together these used 10 vCPU-minutes."]}}